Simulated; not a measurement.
{"formula": "ErAgGe", "space_group": "P-62m", "property": "orbital make-up of the electronic states", "method": {"name": "r²SCAN, with Löwdin's projections of the states", "program": "our DFT code", "known_error": "In our tests on 61 crystals, our DFT code and VASP agreed within 0.05 eV on a centre and 1 point on a share nine times in ten, but another choice of orbitals often changes a share by 10 to 60% of itself, and typically moves a centre by 0.1 eV, or by 0.3 for an early metal's d and 0.7 for a metal's p."}, "notes": ["Our DFT code projects the states on free atoms' orbitals, made orthogonal by Löwdin's method, and our own script averages over energy, so counts and shares are approximate.", "A shell's centre is the mean energy of the middle 80% of its filled states, over all its element's atoms, and its marks are the means around their 10% and 90% points. Its count includes its share of the bonds, so a formally empty shell has one too.", "Energies are from the Fermi level, and states are counted down to −12 eV, or −17 for Er 5d, Ge 4s and Ge 4p. A shell may have gaps between its marks, so its centre is a mean and needn't be a level. Weight in a distant band can pull a mark far out, and the centre too.", "Densities of states are of both spins, and are converged to about 5%, except beside narrow peaks and in dips. Those at the Fermi level are averaged over about 0.1 eV, so beside a steep edge they take in its tail.", "The rest of the states lies in shells that aren't named, such as most elements' outer s, or in no orbital, as between the atoms. Most metals' empty p shells aren't projected on, so their neighbours' counts and shares take in part of that weight.", "The d shell of Er is wide enough to take in part of the neighbours' states, so its weight in the filled states and at the Fermi level can be too high.", "The remaining notes are on the crystal's structure and ground state.", "Er is calculated as trivalent, with its 4f electrons held in the core, so their moment and levels are left out. Its PAW file is pslibrary's, regenerated with an added f projector that was set by agreement with VASP."], "caution": "The crystal's structure or ground state is in some doubt; see the notes after the results.", "structure": {"cell": {"a": 7.077, "c": 4.163}, "sites": [["Er", "3f", 0.4156, 0, 0], ["Ag", "3g", 0.7481, 0, 0.5], ["Ge", "1a", 0, 0, 0], ["Ge", "2d", "1/3", "2/3", 0.5]], "relaxed_in": "r²SCAN", "starting_structure": "a measured one from the Crystallography Open Database"}, "values": {"filled_shells": {"Er 5d": {"electrons_per_atom": 2.1, "centre_eV": -2.8, "lower_mark_eV": -7.8, "upper_mark_eV": -0.8}, "Ag 4d": {"electrons_per_atom": 9.7, "centre_eV": -5.45, "lower_mark_eV": -6.1, "upper_mark_eV": -4.2}, "Ge 4s": {"electrons_per_atom": 1.4, "centre_eV": -9.0, "lower_mark_eV": -10.0, "upper_mark_eV": -4.3}, "Ge 4p": {"electrons_per_atom": 3.4, "centre_eV": -2.76, "lower_mark_eV": -5.9, "upper_mark_eV": -0.9}}, "states_at_the_fermi_level_per_eV_per_atom": 0.099, "mean_states_per_eV_per_atom_in_ranges_from_the_fermi_level": {"−1.5 to 0 eV": 0.38, "−0.3 to 0 eV": 0.11, "0 to 0.3 eV": 0.1, "0 to 1.5 eV": 0.44}, "shares_at_the_fermi_level_percent": {"Er 5d": 65, "Ge 4p": 23, "Ag 4d": 5, "Ge 4s": 1, "the rest": 7}, "states_at_the_fermi_level_per_eV_per_atom_of_its_element": {"Er 5d": 0.19, "Ag 4d": 0.015, "Ge 4s": 0.002, "Ge 4p": 0.069}}, "ground_state": {"method": "r²SCAN", "program": "our DFT code", "energy_above_hull_meV_per_atom": 0, "magnetic_order_without_4f_moments": "none"}, "notes_on_the_results": {"notes": ["Within 1.5 eV of the Fermi level the density of states, per eV and atom and averaged over about 0.1 eV, is highest (0.82) at +1.40 eV. Within 1.5 eV of the Fermi level it is lowest (0.088) at +0.05 eV.", "The remaining notes are on the crystal's structure and ground state.", "Learned potentials relaxed some other structures of this formula and put them higher, and DFT didn't calculate them, so one may still be lower."]}, "run_times": {"this_property": ["Our DFT code, r²SCAN single point with density of states (9 atoms, 324 k-points, 1,936-point k-mesh for the density of states): 23 s on 16 vCPUs (AMD EPYC)."]}}